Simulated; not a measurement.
{"formula": "CsTbCdSe3", "space_group": "Cmcm", "property": "relaxed structure and ground state", "method": {"name": "PBE", "program": "our DFT code", "in_general": "The crystal is relaxed with density functional theory in our DFT code, a plane-wave PAW code, using PBE, a GGA functional, with spin. DFT starts from a learned potential's guess (PET-MAD or PET-OMat) where that lies near the starting structure, and from the starting structure too where the guess goes far. A few collinear magnetic orders are tried wherever a moment survives, and the relaxation keeps the starting symmetry unless such an order lowers it. All this is at 0 K, for perfectly ordered crystals, without zero-point energy, spin–orbit coupling, a Hubbard U or long-range dispersion forces.", "caveats": ["Holding 4f in the core can leave false steps in formation energy against La and Lu, which keep it in the valence. We haven't measured them in PBE. A frozen 4f shell overstates the lanthanides' contraction. In our r²SCAN tests against measured cells, insulators' volumes were typically 2% too large with Pr or Nd and 1 to 2% too small with Dy to Tm, against 0.5% too large with Y, La or Lu.", "Our PAW files hold the 4f electrons of Tb in the core, as those of a trivalent ion, so its 4f moments and levels are left out unless a method treats that shell by name."]}, "notes": ["Tb is calculated as trivalent, with its 4f electrons held in the core, so their moment and levels are left out. Its PAW file is pslibrary's, regenerated by Quantum ESPRESSO 7.5's atomic code with an added f projector that was set by agreement with VASP.", "Holding 4f in the core can leave false steps in formation energy against La and Lu, which keep it in the valence. We haven't measured them in PBE. A frozen 4f shell overstates the lanthanides' contraction. In our r²SCAN tests against measured cells, insulators' volumes were typically 2% too large with Pr or Nd and 1 to 2% too small with Dy to Tm, against 0.5% too large with Y, La or Lu."], "values": {"volume_Å3_per_atom": 33.04, "density_g_per_cm3": 5.37, "formation_energy_eV_per_atom": -1.378, "band_gap_eV": 2.06, "least_direct_gap_eV": 2.06, "magnetic_order_without_4f_moments": "none"}, "structure": {"cell": {"a": 4.314, "b": 16.374, "c": 11.228}, "sites": [["Cs", "4c", 0, 0.2554, 0.25], ["Tb", "4a", 0, 0, 0], ["Cd", "4c", 0, 0.5389, 0.25], ["Se", "4c", 0, 0.9394, 0.25], ["Se", "8f", 0, 0.3831, 0.5465]], "relaxed_in": "PBE", "starting_structure": "a measured one from the Crystallography Open Database", "before_relaxation": {"space_group": "Cmcm", "cell": {"a": 4.261, "b": 15.832, "c": 11.11}, "sites": [["Cs", "4c", 0, 0.2574, 0.25], ["Tb", "4a", 0, 0, 0], ["Cd", "4c", 0, 0.5416, 0.25], ["Se", "4c", 0, 0.9402, 0.25], ["Se", "8f", 0, 0.3793, 0.546]]}}, "measured": ["Measured at 153 K: a = 4.261 Å, b = 15.832 Å and c = 11.110 Å (Mitchell et al., Inorganic Chemistry, 2003; COD 4313793). The relaxed volume is 5.8% larger. In the measured cell, the relaxed fractional coordinates put every atom within 0.06 Å of its measured place."], "notes_on_the_results": {"notes": ["Relaxed CsTbCdSe₃: space group Cmcm, 12 atoms in the primitive cell, 33.04 Å³ per atom, 5.37 g/cm³", "Neighbours: Cs has 8 Se (2 at 3.71, 4 at 3.87 and 2 at 3.93 Å). Tb has 6 Se (4 at 2.93 and 2 at 2.98 Å) [TbSe₆ octahedron, angles 85 to 95°]. Cd has 4 Se (2 at 2.62 and 2 at 2.70 Å) [CdSe₄ tetrahedron, angles 106 to 122°]. Se1 has 2 Cd at 2.70 Å (106° apart), 2 Tb at 2.98 Å and 2 Cs at 3.71 Å. Se2 has 1 Cd at 2.62 Å, 2 Tb at 2.93 Å and 3 Cs (2 at 3.87 and 1 at 3.93 Å). The shortest Tb–Cd distance is 3.60 Å.", "Formation energy: −1.378 eV per atom, from bcc Cs (space group Im-3m), hcp Tb (space group P6_3/mmc), hcp Cd (space group P6_3/mmc) and trigonal Se (space group P3_121).", "Magnetism: no moments survive from a start with parallel spins. Tb's 4f moment is left out, since its 4f electrons are held in the core.", "Band gap (PBE): 2.06 eV, direct, at Γ."]}, "run_times": {"this_calculation": ["Our DFT code, PBE single point, 2 runs (12 atoms): 16 s (120 k-points) and 22 s (24 k-points, spin-polarised) on 4 vCPUs (AMD EPYC).", "Our DFT code, PBE relaxation (12 atoms, 24 k-points, 7 steps): 50 s on 4 vCPUs (AMD EPYC).", "Our DFT code, PBE single point with band energies, 2 runs (12 atoms, 24 k-points): 13 s (bands at 4 k-points) and 23 s (bands at 49 k-points) on 4 vCPUs (AMD EPYC).", "Together these used 8.3 vCPU-minutes."]}}